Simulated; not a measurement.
{"formula": "GaAlBi", "space_group": "P2_1/m", "property": "optical response and colour of a metal", "method": {"name": "r²SCAN", "program": "dft", "known_error": "In our tests on 21 metals, its reflectance near 633 nm missed the measured one by 4 percentage points in the median, but by 19 to 28 in copper, TiN and AuAl₂, and in an earlier test by 38 in VN."}, "notes": ["The spectrum is that of independent particles, without local fields or spin–orbit coupling. The free electrons' damping isn't calculated, but taken as 0.1 eV. The transitions between bands are smeared by 0.1 eV, and their lifetimes, which would smooth peaks and dips, are left out.", "A reflectance is a flat surface's at normal incidence, and the colour is that of its mirror reflection in daylight. They and ε are means over polarisations. The film is free-standing and has that mean ε, and the sunlight is AM1.5G. The sphere is far smaller than the wavelength, and a value for a range is a mean over photon energy. The dip is the lowest clear local minimum from 390 to 750 nm, and its place is only rough.", "The lowest plasmon is taken as the first energy at which ε₁ rises through zero with an ε₂ under 2, or under 5 if that zero is sharp. The strongest peak of energy loss can lie far higher. Over 8 eV ε₁ often grazes zero, so the plasmon can be many eV wide, and another zero could have counted. Its energy hasn't been tested against measurement."], "structure": {"cell": {"a": 5.375, "b": 4.158, "c": 6.493, "beta": 104.78}, "sites": [["Ga", "2e", 0.1522, 0.25, 0.0588], ["Al", "2e", 0.6643, 0.25, 0.1322], ["Bi", "2e", 0.2648, 0.25, 0.5187]], "relaxed_in": "r²SCAN", "starting_structure": "a calculated one from the Alexandria database"}, "values": {"unscreened_plasma_energy_of_free_electrons_eV": 6.94, "least_unscreened_plasma_energy_over_polarisations_eV": 5.52, "polarisation_of_plasmon_and_onset": "in the direction in which the crystal conducts best", "lowest_plasmon_eV": 14.25, "interband_onset_eV": null, "reflectance_percent": {"450 nm": 70, "550 nm": 72, "633 nm": 76, "650 nm": 76}, "permittivity_at_633_nm": {"ε1": -22, "ε2": 26}, "dip_in_reflectance": {"wavelength_nm": 490, "reflectance_percent": 66}, "interband_ε2": {"0.5 eV": 88, "0.75 eV": 76, "1 eV": 72, "1.25 eV": 61, "1.5 eV": 39, "2 eV": 24, "3 eV": 16, "5 eV": 4.7}, "plasmonic_quality_−ε1/ε2_at_633_nm": 0.87, "colour_CIELAB": {"L*": 88, "a*": 3, "b*": 2, "C*": 4}, "sunlight_absorbed_by_an_opaque_piece_percent": 23, "daylight_through_a_10_nm_film_percent": 16, "width_of_hyperbolic_range_eV": 0.0, "absorption_of_a_small_sphere_in_water_um2_per_um3": {"400 to 700 nm": 9.4, "700 to 1350 nm": 2.1}, "mean_interband_ε2_from_800_to_2500_nm": 67}, "ground_state": {"method": "r²SCAN", "program": "dft", "energy_above_hull_meV_per_atom": 155, "magnetic_order": "none"}, "notes_on_the_results": {"notes": ["The free electrons' plasma energy is 6.94 eV (8.5 at 5° from a, 6.5 along b and 5.5 nearly perpendicular to the ab plane). The plasmon is given for light polarised in the direction in which the crystal conducts best. With the transitions between bands, the lowest plasmon lies at 14.25 eV, where that polarisation's ε₁ rises through zero and ε₂, with the free electrons' part, is 0.33.", "For light polarised in the direction in which the crystal conducts best, the ε₂ of the transitions between bands is already over 1 at 0.3 eV, the lowest energy that is looked at, so no onset is given. A clear window, in which it stays under 1 just above the plasmon, is looked for only where the plasmon lies under 5 eV.", "At 633 nm, depending on the polarisation, the reflectance runs from 73 to 79%, a contrast of 6 points.", "The absorption of a small sphere of it in water has no strong, clear peak between 0.5 and 5 eV, but rises to 61 μm² per μm³ by 5 eV. The sphere's plasmon needs ε₁ near −3.5 and a small ε₂.", "From 0.87 eV to 1.07 eV, ε₁ is negative for one polarisation and positive for another. But to count as hyperbolic it has to be larger in size than ε₂ in both, and no such range is 0.05 eV wide. Within that stretch it comes nearest at 1.00 eV, where ε is −61 + 74i at 5° from a and 8.1 + 84i nearly perpendicular to the ab plane."]}, "run_times": {"this_property": ["r²SCAN single point with independent-particle optics (6 atoms, 420 k-points, 210-point k-mesh for the optics, 74 bands, k·p interpolation between the k-points): 71 s on 4 vCPUs (AMD EPYC)."]}}